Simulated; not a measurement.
{"formula": "Y2CoAlO6", "space_group": "P2_1/c", "property": "spin–orbit splittings at the band edges", "method": {"name": "r²SCAN with spin–orbit coupling", "program": "dft", "known_error": "In our tests on 11 semiconductors with no atom heavier than tellurium, r²SCAN's split-off energies were typically 5% under the measured ones (in Carrier and Wei, arXiv:cond-mat/0403409), while its gaps are usually too narrow, and its spin splittings have had only one test against measurement (Sakano et al., arXiv:1205.3005)."}, "notes": ["The bands, and so the gap, were made self-consistent with spin–orbit coupling, with no atom moved.", "The crystal has an inversion, which with time reversal keeps every level twofold, so no band's spins are split.", "Coordinates of k are in the reciprocal axes of the conventional cell.", "The remaining notes are on the crystal's structure and ground state.", "In a compound of low-spin Fe, Co or Ni without moments, the gap in r²SCAN+U can be too wide as well as too narrow."], "values": {"r²SCAN_gap_without_the_coupling_eV": 2.02, "r²SCAN_gap_with_the_coupling_eV": 2.0, "valence_top_at": "zone-boundary point k = (0.5, 0.5, −0.5)", "conduction_bottom_at": "zone-boundary point k = (0.5, 0.5, −0.5)", "valence_spin_splitting_meV": 0, "valence_spin_splitting_coefficient_α_eV_Å": 0, "conduction_spin_splitting_meV": 0, "conduction_spin_splitting_coefficient_α_eV_Å": 0}, "structure": {"cell": {"a": 5.173, "b": 5.351, "c": 8.988, "beta": 124.89}, "sites": [["Y", "4e", 0.236, 0.059, 0.7498], ["Co", "2a", 0, 0, 0], ["Al", "2d", 0.5, 0, 0.5], ["O", "4e", 0.1582, 0.2026, 0.4543], ["O", "4e", 0.253, 0.7064, 0.4536], ["O", "4e", 0.3404, 0.0229, 0.2521]], "relaxed_in": "r²SCAN+U (U = 2.3 eV on Co)", "starting_structure": "a calculated one from the Alexandria database"}, "ground_state": {"method": "r²SCAN+U", "program": "dft", "energy_above_hull_meV_per_atom": 8, "magnetic_order": "none"}, "notes_on_the_results": {"notes": ["Without the coupling, neither edge is a threefold level that lies clear of the other bands, so no split-off energy is given."]}, "run_times": {"this_property": ["r²SCAN single point (20 atoms, 54 k-points): 12 s on 4 vCPUs (AMD EPYC).", "r²SCAN single point (20 atoms, 200 k-points): 10 s on 16 vCPUs (AMD EPYC).", "r²SCAN single point with band energies (20 atoms, 54 k-points, bands at 103 k-points): 8 s on 16 vCPUs (AMD EPYC).", "r²SCAN single point with band energies, 2 runs (20 atoms, 54 k-points): 12 s (bands at 10 k-points) and 14 s (bands at 25 k-points) on 4 vCPUs (AMD EPYC).", "r²SCAN+SOC single point with band energies (20 atoms, 54 k-points, with a search for the band edges over many further k-points): 17 s on 16 vCPUs (AMD EPYC).", "Together these used 12 vCPU-minutes."]}}